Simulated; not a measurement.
{"formula": "Hf2CrPd", "space_group": "P4/mmm", "property": "magnetic ordering temperature, exchange couplings and magnons", "method": {"name": "r²SCAN linear response, with a classical Monte Carlo", "program": "The DFT code and UppASD 6.0.2"}, "notes": ["The spins are turned slightly, with all the electrons free to relax, and the energy is mapped on E = −Σ J e·e over pairs of unit vectors, so a positive J favours parallel spins.", "The Curie–Weiss temperature is much rougher than an ordering temperature, and can have the wrong sign where couplings compete.", "A coupling's neighbours are the number of such pairs that an atom of its first site has, on average.", "The values leave out spin–orbit coupling.", "The remaining notes are on the crystal's structure and ground state.", "r²SCAN puts the magnetic metals Cr, Fe and Co too low in energy beside many of their compounds, so one that has been made can seem unstable, most of all where that element is among its competing phases.", "r²SCAN can give a metal moments that are too large, or that the real one lacks, and can choose the wrong order."], "caution": "Some of these results are doubtful; see the notes after them.", "values": {"curie_temperature_K": 502, "mean_field_temperature_K": 710, "curie_weiss_temperature_K": 710, "model_keeps_the_order": true, "magnon_bandwidth_meV": 566, "spin_wave_stiffness_meV_Å2": 903, "exchange_stiffness_pJ_per_m": 5.7, "mean_spins_with_what_they_induce_μB": {"Cr": 1.09}, "chief_couplings": [{"pair": "Cr–Cr", "distance_Å": 3.22, "neighbours": 4, "J_meV": 34.2}, {"pair": "Cr–Cr", "distance_Å": 4.55, "neighbours": 4, "J_meV": 3.5}, {"pair": "Cr–Cr", "distance_Å": 6.43, "neighbours": 4, "J_meV": 4.3}, {"pair": "Cr–Cr", "distance_Å": 6.72, "neighbours": 2, "J_meV": 5.4}, {"pair": "Cr–Cr", "distance_Å": 8.11, "neighbours": 8, "J_meV": 1.2}]}, "structure": {"cell": {"a": 3.216, "c": 6.716}, "sites": [["Hf", "2g", 0, 0, 0.2394], ["Cr", "1c", 0.5, 0.5, 0], ["Pd", "1d", 0.5, 0.5, 0.5]], "relaxed_in": "r²SCAN", "starting_structure": "a calculated one from the Alexandria database"}, "ground_state": {"method": "r²SCAN", "program": "dft", "energy_above_hull_meV_per_atom": 97, "magnetic_order": "ferromagnetic"}, "notes_on_the_results": {"notes": ["In this calculation it is a metal. The moment on Hf (0.25 μB) counts as induced, and not as a spin. Induced moments are by Hirshfeld's partitioning.", "All of one atom's couplings add up to: Cr +184 meV. The model fades them out between 12 and 24 Å, and each sum is of the faded ones, though the chief couplings are given whole.", "In the model this order is stable against every small turn, so no spiral, canting or other order lies lower.", "Moments this small change their size as they turn, which the model leaves out, so the temperatures may be wrong by a factor of two or more.", "The magnons are from linear spin-wave theory without anisotropy. Their stiffness is the geometric mean of three principal values that run from 460 to 1300 meV Å². The higher magnons would be broadened by the electrons' spin flips. The model holds these small moments at a fixed size, so its magnons may be far off.", "The response is on a k-mesh of 1,800 points, with a smearing of 0.1 eV.", "A metal's distant couplings converge slowly. In our test on 142 metals of up to 16 atoms, by the force theorem, a k-mesh 1.5 times as fine, with the couplings faded out by 36 Å, changed the mean-field temperature by a median 1%. It changed those stiffnesses and magnon speeds that we would give as values by a median 3%, and one in ten by over 14%, and it reversed the order's stability against small turns in 9 of the metals."]}, "run_times": {"this_property": ["r²SCAN single point (4 atoms, 196 k-points, spin-polarised, light settings): 8 s on 4 vCPUs (Intel Xeon).", "r²SCAN single point with exchange couplings (4 atoms, 1,800 k-points, spin-polarised): 3.6 min on 8 vCPUs (Intel Xeon).", "UppASD, classical Heisenberg Monte Carlo temperature scan with the model's ground state and spin waves (1 spin and 419 couplings per cell, supercells of some thousands of spins): 5.5 min on 2 vCPUs (AMD EPYC).", "Together these used 41 vCPU-minutes."]}}